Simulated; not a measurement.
{"formula": "Ca12Al14O33", "space_group": "I-4", "property": "the optical frequencies, with the atoms that move in each", "method": {"name": "lattice dynamics at Γ, starting from the crystal as relaxed in vdW-DF2", "program": "VASP 6.6.1", "run_in": "vdW-DF2", "as_run": ["VASP calculated the vibrations at Γ from displacements in vdW-DF2, for the relaxed crystal."], "in_general": "The harmonic frequencies at the zone centre of the primitive cell are calculated in the ground state's own method and magnetic order, for a metal or an insulator. They leave out the longitudinal shift, anharmonicity and the rest of the zone, so they can't show that a crystal is stable. Against 15 or more crystals' measurements, r²SCAN's and HSE06's highest frequency was typically 2 or 3% off, more if soft. Our DFT code gives the force constants, or VASP the forces on displaced atoms, from which our own scripts take them. The scripts impose the crystal's symmetry and the acoustic sum rule, and find the modes.", "caveats": ["The real crystal has an extra oxide ion in a sixth of its cages, at random. This is an ordered model of it."]}, "notes": ["VASP calculated the vibrations at Γ from displacements in vdW-DF2, for the relaxed crystal."], "structure": {"cell": {"a": 12.206, "c": 12.101}, "sites": [["Ca", "4e", 0, 0, 0.3222], ["Ca", "4f", 0, 0.5, 0.5156], ["Ca", "8g", 0.1104, 0.2468, 0.1228], ["Ca", "8g", 0.1364, 0.7539, 0.6234], ["Al", "2a", 0, 0, 0], ["Al", "2c", 0, 0.5, 0.25], ["Al", "8g", 0.0165, 0.7695, 0.8564], ["Al", "8g", 0.0184, 0.7299, 0.3923], ["Al", "8g", 0.126, 0.2506, 0.6256], ["O", "2b", 0, 0, 0.5], ["O", "8g", 0.0354, 0.1918, 0.7229], ["O", "8g", 0.0374, 0.3081, 0.5249], ["O", "8g", 0.0583, 0.5968, 0.341], ["O", "8g", 0.0595, 0.8932, 0.9209], ["O", "8g", 0.0672, 0.3176, 0.9358], ["O", "8g", 0.0687, 0.1945, 0.307], ["O", "8g", 0.1472, 0.7112, 0.8158], ["O", "8g", 0.1536, 0.7796, 0.4274]], "relaxed_in": "vdW-DF2", "starting_structure": "a calculated one from the Alexandria database"}, "values": {"lowest_optical_vibration_at_Γ_in_cm⁻¹": 60, "highest_vibration_at_Γ_without_the_longitudinal_shift_in_cm⁻¹": 881}, "notes_on_the_results": {"notes": ["Optical vibrations at Γ in cm⁻¹, each with the element that has the largest share of its kinetic energy: 60 (×2, 66% O), 77 (71% Ca), 85 (×2, 81% O), 101 (49% O), 120 (×2, 54% O), 127 (60% O), 133 (×2, 47% Ca), 138 (60% Ca), 139 (70% Ca), 148 (×2, 42% O), 150 (53% Ca), 151 (50% Ca), 152 (×2, 63% Ca), 154 (40% O), 156 (51% Ca), 162 (69% Ca), 162 (×2, 74% Ca), 168 (49% Ca), 171 (×2, 50% Ca), 171 (57% Ca), 174 (54% Ca), 179 (×2, 53% Ca), 179 (63% Ca), 179 (70% Ca), 183 (46% Ca), 185 (×2, 53% Ca), 195 (×2, 66% Ca), 199 (57% O), 200 (53% O), 203 (×2, 47% Ca), 209 (46% Ca), 215 (×2, 52% O), 221 (49% O), 228 (×2, 48% O), 228 (50% O), 230 (70% O), 237 (53% Ca), 239 (68% O), 241 (×2, 53% Ca), 242 (43% Ca), 251 (68% Ca), 251 (×2, 60% O), 251 (47% Ca), 254 (×2, 61% Ca), 260 (58% O), 263 (×2, 57% O), 263 (66% O), 264 (62% O), 267 (65% O), 270 (×2, 59% O), 273 (44% O), 282 (×2, 58% O), 283 (58% O), 288 (66% O), 294 (71% O), 296 (×2, 64% O), 299 (77% O), 304 (80% O), 307 (×2, 68% O), 312 (81% O), 322 (85% O), 327 (×2, 54% O), 332 (69% O), 335 (49% O), 337 (×2, 48% O), 339 (48% O), 346 (×2, 55% O), 350 (68% O), 365 (74% O), 369 (×2, 74% O), 374 (78% O), 376 (76% O), 388 (×2, 61% O), 391 (79% O), 396 (×2, 78% O), 396 (75% O), 397 (62% O), 403 (×2, 73% O), 404 (72% O), 406 (75% O), 416 (77% O), 422 (79% O), 425 (×2, 77% O), 427 (73% O), 436 (59% O), 443 (×2, 58% O), 483 (×2, 56% O), 490 (61% O), 496 (69% O), 498 (62% O), 517 (62% O), 537 (67% O), 546 (×2, 60% O), 548 (62% O), 551 (55% Al), 559 (×2, 52% Al), 566 (54% O), 575 (×2, 63% Al), 577 (55% Al), 587 (×2, 66% Al), 590 (49% O), 597 (59% Al), 598 (70% Al), 611 (55% Al), 619 (×2, 61% Al), 735 (71% O), 742 (×2, 59% O), 744 (59% O), 766 (75% O), 768 (×2, 72% O), 771 (73% O), 773 (63% O), 778 (×2, 66% O), 783 (×2, 74% O), 791 (75% O), 798 (72% O), 801 (72% O), 802 (×2, 72% O), 810 (55% O), 828 (79% O), 836 (84% O), 837 (×2, 76% O), 839 (86% O), 847 (87% O), 849 (×2, 83% O), 866 (82% O), 867 (77% O), 876 (×2, 75% O), 881 (74% O). In a polar crystal these are the transverse frequencies.", "Each element's frequency in cm⁻¹, if one of its atoms moved in every primitive cell, all in step, with the other atoms held, as a root mean square over sites and directions: Ca 224, Al 518 and O 498. The root mean square of all the frequencies at Γ, with the three acoustic ones as zero, is 461 cm⁻¹."]}, "run_times": {"this_calculation": ["VASP, vdW-DF2 forces in one displaced cell for Γ phonons, 90 runs (59 atoms, 3×3×3 k-mesh): 17 to 65 min each on 16 vCPUs, summing to 37 h."]}}